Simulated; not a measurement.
{"material": "amorphous SiO₂/largely crystalline HfO₂ with an oxide layer of 50% Sr and 50% Zr", "family": "dipole layers between amorphous silica and largely crystalline hafnia", "design": {"dopant": "Zr", "codopant": "Sr", "share": 50}, "added_cations_1e14_per_cm2": {"Sr": 3.63, "Zr": 3.63}, "method": "Learned potentials made this structure. NEP89 quenched the two films, and PET-MAD relaxed them, and then, with every mass set to 25 u, melted the middle of the stack at 5000 K, held it at 3200 K for 4.5 ps, cooled it to 1400 K in 9 ps and then to 100 K, and relaxed it. r²SCAN at 500 eV (PAW, Γ point, dipole correction) then relaxed it for up to 12 steps, towards 0.12 eV/Å. Atoms tagged 0 stayed where the potentials put them, and those tagged 2 moved as one body. The undoped stacks' and crystalline oxides' values were calculated beforehand in the DFT code, with the same PAW files. A threshold shift is the vacuum step of a blank, which is the same stack with a layer of HfO₂, less this stack's.", "check_against_measurements": "This method missed its check: for six elements, differences between mean shifts were 0.32 V off, where 0.25 was allowed and predicting no change gives 0.44. That supports a large change's direction, and not its size. The other quantities are unchecked. Measured with Sr alone, in other stacks: the most negative of five caps of unknown dose (Kirsch et al., Applied Physics Letters, 2008), whose shifts were 0.25 to 0.6 V in size (Sivasubramani et al., VLSI Symposium 2007). No measured shift was compared for Zr.", "limits": "There is no silicon channel, gate metal or fixed charge, and the layer was put at the interface by hand. The potentials have no explicit long-range electrostatics. PET-MAD's energies favour large dipoles more than r²SCAN's do, so it probably exaggerates differences between layers. The slab's free faces can set its gap. The melt's height is fixed by an assumed volume for each oxide, which the added thickness mostly repeats.", "note": "This is one small glass. Its step scatters from glass to glass by 0.6 to 1.2 V, depending on the layer, so only the mean of many is a prediction. A state's shares are as the DFT code divides it among the atoms, and another division would give other shares.", "zero_of_the_shifts": "The blank only adds HfO₂ to HfO₂, which should shift nothing, yet its vacuum step lies 0.26 ± 0.05 V from that of the stack with no layer, for an unknown cause. So the zero of these shifts is unsure by about that much, and those from the blank were mostly more negative than the measured ones.", "threshold_shift_of_all_cells_V": {"mean": -0.602, "standard_error": 0.078, "cells": 128, "mean_from_the_stack_with_no_layer": -0.338}, "r2SCAN": {"vacuum_step_hafnia_less_silica_eV": -0.155, "slab_gap_eV": 4.003, "highest_filled_state_shares": {"O": 0.95, "Si": 0.0, "Hf": 0.05, "Zr": 0.0, "Sr": 0.0}, "lowest_empty_state_shares": {"O": 0.54, "Si": 0.07, "Hf": 0.02, "Zr": 0.07, "Sr": 0.31}, "threshold_shift_V": -1.534, "largest_force_left_eV_per_angstrom": 0.041, "dopants": {"Sr": {"effective_coordination_number": 4.19, "oxygen_bond_angstrom": 2.492, "share_of_its_oxygens_on_Si": 0.08, "share_of_its_oxygens_on_Hf": 0.85}, "Zr": {"effective_coordination_number": 5.17, "oxygen_bond_angstrom": 2.071, "share_of_its_oxygens_on_Si": 0.38, "share_of_its_oxygens_on_Hf": 0.44}}, "Si_O_Si_bridges": 45, "oxygens_on_one_Si": 6, "O_O_bonds": 0}, "structure_from_the_learned_potentials": {"cell_angstrom": [10.5, 10.5, 29.0], "elements": "O O O O O O O O O Si O O Si Si O Si Si Si O O O O O O O Si O O O O O Si O O O O O O O O O O Si Si Si O Si O O O Si O O O Si Si O O Si Si Si O Si O Si Si O O Si O Si Si O Hf O O O O O O O Hf Hf O O O Hf Hf O Hf O O O Hf Hf O Hf O O O Hf O O O O O O Hf O O O O Hf O O Hf O Hf Hf O O O O Hf O Hf O O O O O Hf O Hf Hf O Hf Hf O Hf O Hf O O O Zr O O O O O Sr O O Sr O O O Sr O Sr Zr Zr Zr", "tags": "10010001001010111010110111011000110111100011001000000010111011111011000022212112122111212112221111111212121121222111112212211211122222122122212211111111111111111111", "positions_angstrom": [[3.374, 0.965, 10.311], [7.977, 2.748, 6.899], [0.426, 9.484, 7.481], [0.218, 0.06, 12.692], [2.584, 2.646, 5.772], [4.185, 0.449, 6.233], [9.515, 9.741, 5.295], [1.608, 5.649, 9.936], [2.039, 4.202, 7.798], [7.746, 1.691, 8.095], [8.834, 8.005, 11.891], [6.371, 1.012, 7.638], [1.952, 0.805, 9.457], [0.568, 9.525, 5.855], [5.478, 4.54, 13.718], [5.23, 4.764, 9.677], [1.398, 5.835, 11.529], [9.56, 9.828, 8.269], [5.668, 0.562, 10.285], [1.297, 8.131, 5.358], [8.492, 6.11, 10.177], [1.899, 9.708, 9.892], [8.597, 4.931, 5.658], [6.972, 8.757, 10.065], [7.766, 2.144, 9.65], [2.734, 3.204, 12.847], [0.085, 3.268, 6.27], [5.768, 5.893, 16.122], [5.47, 5.472, 11.152], [8.351, 9.051, 7.514], [9.152, 0.88, 8.099], [5.559, 10.349, 6.891], [3.958, 2.436, 12.17], [10.306, 5.687, 12.0], [2.138, 6.81, 7.533], [0.761, 1.514, 10.316], [9.561, 9.354, 9.804], [6.458, 2.28, 11.814], [2.306, 4.706, 12.31], [9.245, 4.48, 8.241], [2.243, 1.184, 7.924], [7.773, 6.522, 7.609], [8.839, 6.366, 11.722], [3.194, 9.858, 10.906], [9.147, 3.828, 6.733], [1.614, 5.299, 5.475], [5.016, 1.998, 10.952], [8.038, 7.598, 5.272], [1.598, 0.23, 5.522], [6.657, 4.666, 8.868], [1.607, 3.85, 6.28], [4.051, 5.562, 8.791], [10.165, 6.702, 6.638], [6.602, 9.758, 5.751], [7.84, 1.679, 11.212], [1.216, 6.734, 6.198], [9.259, 2.211, 11.896], [5.476, 7.093, 13.422], [5.597, 9.529, 9.698], [2.69, 1.112, 6.354], [5.977, 5.699, 12.713], [1.819, 7.335, 11.933], [8.334, 9.162, 10.854], [4.372, 8.846, 10.507], [0.244, 1.491, 11.899], [8.066, 5.465, 8.789], [4.804, 3.198, 9.858], [8.024, 0.078, 11.559], [8.619, 6.443, 6.236], [5.19, 9.317, 8.123], [2.451, 5.576, 8.546], [8.099, 9.102, 5.902], [5.49, 3.988, 21.911], [4.02, 7.489, 23.298], [2.725, 2.242, 23.673], [9.614, 7.548, 18.077], [5.167, 9.238, 23.724], [6.83, 5.763, 20.049], [1.654, 7.454, 18.05], [8.02, 3.99, 21.721], [9.595, 3.976, 18.018], [6.607, 5.738, 22.202], [1.356, 2.242, 22.198], [1.643, 2.305, 20.035], [9.331, 5.724, 19.847], [1.608, 5.735, 20.023], [1.357, 9.24, 22.196], [0.256, 5.675, 18.414], [10.418, 2.238, 23.725], [3.096, 0.512, 19.608], [5.666, 8.914, 16.079], [2.726, 9.243, 23.671], [2.724, 5.744, 23.672], [4.02, 0.488, 23.301], [8.211, 3.943, 19.592], [4.164, 2.304, 19.581], [2.979, 4.017, 19.516], [2.773, 8.646, 14.765], [0.172, 7.818, 14.334], [1.599, 4.004, 18.02], [5.608, 9.239, 18.178], [2.77, 7.49, 21.714], [1.651, 9.191, 20.055], [5.165, 5.738, 23.723], [1.695, 0.519, 18.202], [7.975, 5.741, 23.677], [6.852, 2.211, 20.014], [5.634, 2.226, 18.125], [0.24, 3.991, 21.912], [6.835, 9.242, 19.97], [0.241, 7.491, 21.911], [10.419, 9.24, 23.724], [9.271, 7.49, 23.304], [9.38, 2.217, 19.798], [6.822, 4.005, 18.111], [5.596, 5.771, 18.346], [2.962, 9.964, 12.459], [0.338, 9.283, 18.468], [4.019, 3.988, 23.302], [8.02, 0.49, 21.719], [4.287, 4.192, 17.757], [7.976, 2.242, 23.678], [8.022, 7.489, 21.719], [0.346, 2.25, 18.315], [4.138, 5.737, 19.805], [6.608, 2.24, 22.203], [4.166, 9.238, 19.739], [6.907, 0.525, 17.982], [0.097, 5.933, 16.316], [2.77, 0.49, 21.715], [5.492, 0.49, 21.911], [9.273, 0.489, 23.302], [0.242, 0.49, 21.907], [1.355, 5.742, 22.198], [3.05, 7.496, 19.58], [5.167, 2.239, 23.728], [6.608, 9.24, 22.201], [8.203, 0.505, 19.588], [5.494, 7.489, 21.91], [9.27, 3.989, 23.305], [7.976, 9.242, 23.676], [8.243, 7.523, 19.639], [2.768, 3.99, 21.717], [10.417, 5.74, 23.726], [6.967, 7.445, 18.052], [4.619, 7.485, 15.21], [3.013, 3.265, 14.46], [3.056, 6.08, 15.537], [9.613, 0.444, 18.027], [4.355, 0.428, 17.869], [1.27, 2.433, 12.768], [0.853, 4.029, 15.217], [5.341, 2.456, 16.108], [0.492, 1.98, 16.226], [2.806, 0.614, 15.972], [0.651, 9.339, 16.416], [4.378, 7.489, 17.937], [9.365, 9.275, 19.914], [9.427, 0.366, 15.664], [7.666, 5.773, 12.688], [8.212, 6.807, 16.041], [1.356, 8.841, 13.12], [1.416, 7.461, 15.931], [4.625, 4.194, 15.537]]}, "structure_after_r2SCAN": {"cell_angstrom": [10.5, 10.5, 29.0], "elements": "O O O O O O O O O Si O O Si Si O Si Si Si O O O O O O O Si O O O O O Si O O O O O O O O O O Si Si Si O Si O O O Si O O O Si Si O O Si Si Si O Si O Si Si O O Si O Si Si O Hf O O O O O O O Hf Hf O O O Hf Hf O Hf O O O Hf Hf O Hf O O O Hf O O O O O O Hf O O O O Hf O O Hf O Hf Hf O O O O Hf O Hf O O O O O Hf O Hf Hf O Hf Hf O Hf O Hf O O O Zr O O O O O Sr O O Sr O O O Sr O Sr Zr Zr Zr", "tags": "10010001001010111010110111011000110111100011001000000010111011111011000022212112122111212112221111111212121121222111112212211211122222122122212211111111111111111111", "positions_angstrom": [[3.347, 0.987, 10.278], [7.977, 2.748, 6.899], [0.426, 9.484, 7.481], [0.116, 0.169, 12.593], [2.584, 2.646, 5.772], [4.185, 0.449, 6.233], [9.515, 9.741, 5.295], [1.537, 5.644, 9.874], [2.039, 4.202, 7.798], [7.746, 1.691, 8.095], [8.766, 8.039, 11.866], [6.371, 1.012, 7.638], [1.92, 0.824, 9.444], [0.568, 9.525, 5.855], [5.39, 4.553, 13.575], [5.228, 4.771, 9.656], [1.357, 5.903, 11.46], [9.56, 9.828, 8.269], [5.63, 0.581, 10.259], [1.297, 8.131, 5.358], [8.473, 6.131, 10.169], [1.863, 9.732, 9.886], [8.597, 4.931, 5.658], [6.948, 8.784, 10.039], [7.722, 2.168, 9.628], [2.645, 3.274, 12.727], [0.085, 3.268, 6.27], [5.464, 5.99, 15.897], [5.47, 5.529, 11.082], [8.351, 9.051, 7.514], [9.152, 0.88, 8.099], [5.559, 10.349, 6.891], [3.883, 2.495, 12.097], [10.278, 5.724, 11.968], [2.138, 6.81, 7.533], [0.685, 1.542, 10.207], [9.544, 9.368, 9.805], [6.386, 2.286, 11.795], [2.293, 4.798, 12.226], [9.245, 4.48, 8.241], [2.243, 1.184, 7.924], [7.773, 6.522, 7.609], [8.802, 6.399, 11.719], [3.168, 9.878, 10.891], [9.147, 3.828, 6.733], [1.614, 5.299, 5.475], [4.95, 2.018, 10.914], [8.038, 7.598, 5.272], [1.598, 0.23, 5.522], [6.657, 4.666, 8.868], [1.607, 3.85, 6.28], [4.051, 5.562, 8.791], [10.165, 6.702, 6.638], [6.602, 9.758, 5.751], [7.764, 1.706, 11.184], [1.216, 6.734, 6.198], [9.173, 2.287, 11.82], [5.378, 7.144, 13.317], [5.566, 9.545, 9.698], [2.69, 1.112, 6.354], [5.908, 5.755, 12.653], [1.795, 7.413, 11.768], [8.296, 9.196, 10.834], [4.342, 8.864, 10.503], [0.154, 1.574, 11.781], [8.066, 5.465, 8.789], [4.787, 3.211, 9.81], [7.977, 0.111, 11.54], [8.619, 6.443, 6.236], [5.19, 9.317, 8.123], [2.451, 5.576, 8.546], [8.099, 9.102, 5.902], [5.099, 4.104, 21.569], [3.629, 7.605, 22.956], [2.334, 2.358, 23.331], [9.232, 7.648, 17.75], [4.776, 9.354, 23.382], [6.458, 5.883, 19.725], [1.265, 7.556, 17.752], [7.628, 4.106, 21.379], [9.221, 4.084, 17.691], [6.216, 5.854, 21.86], [0.965, 2.357, 21.856], [1.252, 2.411, 19.68], [8.952, 5.836, 19.526], [1.226, 5.834, 19.689], [0.966, 9.356, 21.854], [-0.128, 5.775, 18.106], [10.027, 2.354, 23.383], [2.694, 0.614, 19.278], [5.355, 9.059, 15.797], [2.334, 9.359, 23.329], [2.332, 5.86, 23.33], [3.629, 0.604, 22.959], [7.846, 4.055, 19.262], [3.77, 2.41, 19.299], [2.596, 4.125, 19.192], [2.512, 8.734, 14.61], [0.009, 7.798, 13.985], [1.234, 4.113, 17.672], [5.249, 9.367, 17.881], [2.379, 7.606, 21.372], [1.271, 9.316, 19.704], [4.774, 5.854, 23.382], [1.316, 0.617, 17.843], [7.583, 5.857, 23.336], [6.479, 2.329, 19.682], [5.268, 2.316, 17.884], [-0.151, 4.107, 21.57], [6.466, 9.351, 19.65], [-0.15, 7.607, 21.569], [10.027, 9.356, 23.382], [8.88, 7.606, 22.962], [9.005, 2.317, 19.452], [6.453, 4.127, 17.797], [5.237, 5.892, 18.06], [2.903, 10.04, 12.426], [-0.044, 9.399, 18.106], [3.628, 4.104, 22.96], [7.629, 0.606, 21.377], [3.936, 4.269, 17.47], [7.585, 2.358, 23.337], [7.63, 7.605, 21.378], [-0.029, 2.351, 17.968], [3.752, 5.866, 19.473], [6.216, 2.356, 21.862], [3.792, 9.336, 19.409], [6.517, 0.618, 17.697], [-0.263, 6.028, 16.006], [2.379, 0.606, 21.373], [5.101, 0.606, 21.57], [8.882, 0.605, 22.96], [-0.15, 0.606, 21.566], [0.964, 5.858, 21.856], [2.671, 7.615, 19.253], [4.776, 2.355, 23.386], [6.217, 9.356, 21.859], [7.846, 0.61, 19.256], [5.103, 7.605, 21.569], [8.879, 4.105, 22.963], [7.585, 9.358, 23.335], [7.874, 7.643, 19.315], [2.376, 4.106, 21.375], [10.026, 5.856, 23.384], [6.582, 7.565, 17.75], [4.334, 7.577, 15.044], [2.814, 3.28, 14.339], [2.732, 6.14, 15.26], [9.23, 0.556, 17.651], [3.976, 0.552, 17.576], [1.176, 2.551, 12.573], [0.622, 4.16, 14.948], [5.07, 2.509, 15.858], [0.169, 2.102, 15.883], [2.511, 0.738, 15.637], [0.26, 9.394, 16.052], [3.982, 7.608, 17.55], [9.002, 9.396, 19.567], [9.158, 0.486, 15.253], [7.618, 5.824, 12.685], [7.883, 6.912, 15.736], [1.22, 8.908, 12.947], [1.124, 7.497, 15.671], [4.398, 4.25, 15.345]]}, "run_times": ["melt and quench of 2 cells with the learned potential PET-MAD, 64 runs (164 atoms): 3,184 to 4,962 s each on 4 vCPUs (AMD EPYC, Intel Xeon).", "r²SCAN relaxation, 128 runs (164 atoms): 120 to 1,260 s each on 16 vCPUs (AMD EPYC, Intel Xeon).", "HSE06 single point, 4 runs (164 atoms): 461 to 1,024 s each on 16 vCPUs (AMD EPYC, Intel Xeon)."]}